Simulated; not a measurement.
{"formula": "Li4FeAsO6", "space_group": "C2", "property": "orbital make-up of the electronic states", "method": {"name": "r²SCAN+U (U = 2.5 eV on Fe), with Löwdin's projections of the states", "program": "our DFT code", "known_error": "In our tests on eleven compounds of Cr to Ni, VASP's U, which acts on other orbitals than our DFT code's, gave the d states 1 to 9 points more of the valence edge, in one made the lowest empty state another band's, and moved the d states' centre up by up to 0.4 eV and the anion's p down by up to 0.6 in the five where those were compared, while another choice of orbitals often changes a share by 10 to 60% of itself."}, "notes": ["Our DFT code projects the states on free atoms' orbitals, made orthogonal by Löwdin's method, and our own script averages over energy, so counts and shares are approximate.", "A shell's centre is the mean energy of the middle 80% of its filled states, over all its element's atoms, and its marks are the means around their 10% and 90% points. Its count includes its share of the bonds, so a formally empty shell has one too.", "What a shell has below the lowest energy that is counted, as in the 2s bands of N, O and F, is left out, so its count can be short.", "Energies are from the valence-band top, and states are counted down to −12 eV, or −17 for As 4s. A shell may have gaps between its marks, so its centre is a mean and needn't be a level. Weight in a distant band can pull a mark far out, and the centre too.", "The U lowers the filled states of the shell that it acts on and raises the empty ones, so these figures depend on its size.", "The shares of the highest filled and the lowest empty state are means over any states that are degenerate with them. Those within 0.3 eV can differ, since a flatter band nearby can outweigh that state.", "The rest of the states lies in shells that aren't named, such as most elements' outer s, or in no orbital, as between the atoms. Most metals' empty p shells aren't projected on, so their neighbours' counts and shares take in part of that weight.", "The remaining notes are on the crystal's structure and ground state.", "In our tests on oxides, the gap in r²SCAN with a U missed measured ones by 0.5 eV on average, and was about as often too wide as too narrow.", "r²SCAN+U can choose the wrong magnetic order, or give one to a crystal that really has none."], "structure": {"cell": {"a": 5.026, "b": 8.692, "c": 5.044, "beta": 109.71}, "sites": [["Li", "2a", 0, 0, 0], ["Li", "2a", 0, 0.3254, 0], ["Li", "2a", 0, 0.6482, 0], ["Li", "2b", 0, 0.1599, 0.5], ["Fe", "2b", 0, 0.8261, 0.5], ["As", "2b", 0, 0.4922, 0.5], ["O", "4c", 0.2164, 0.647, 0.727], ["O", "4c", 0.2273, 0.4872, 0.2804], ["O", "4c", 0.2352, 0.3454, 0.7259]], "relaxed_in": "r²SCAN+U (U = 2.5 eV on Fe)", "starting_structure": "a calculated one from the Open Quantum Materials Database"}, "values": {"filled_shells": {"Fe 3d": {"electrons_per_atom": 5.7, "centre_eV": -5.64, "lower_mark_eV": -6.9, "upper_mark_eV": -1.7}, "As 4s": {"electrons_per_atom": 0.7, "centre_eV": -9.31, "lower_mark_eV": -9.5, "upper_mark_eV": -8.6}, "As 4p": {"electrons_per_atom": 1.2, "centre_eV": -5.54, "lower_mark_eV": -6.8, "upper_mark_eV": -4.1}, "O 2p": {"electrons_per_atom": 5.2, "centre_eV": -2.79, "lower_mark_eV": -5.9, "upper_mark_eV": -1.0}}, "shares_within_0.3_eV_of_the_valence_band_top_percent": {"O 2p": 81, "Fe 3d": 16, "the rest": 3}, "shares_within_0.3_eV_of_the_conduction_band_bottom_percent": {"Fe 3d": 87, "O 2p": 9, "As 4s": 2, "the rest": 2}, "shares_of_the_highest_filled_state_percent": {"O 2p": 83, "Fe 3d": 15, "the rest": 2}, "shares_of_the_lowest_empty_state_percent": {"Fe 3d": 87, "O 2p": 7, "As 4s": 3, "the rest": 3}}, "ground_state": {"method": "r²SCAN+U", "program": "our DFT code", "energy_above_hull_meV_per_atom": 72, "magnetic_order": "antiferromagnetic"}, "run_times": {"this_property": ["Our DFT code, r²SCAN+U single point with density of states (24 atoms, 90 k-points, 924-point k-mesh for the density of states, spin-polarised): 2.4 min on 16 vCPUs (Intel Xeon)."]}}